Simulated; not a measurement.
{"formula": "NdB4", "space_group": "P4/mbm", "property": "electric field gradients and quadrupole couplings", "method": {"name": "r²SCAN", "program": "our DFT code", "known_error": "In our tests on 74 crystals, 83 quadrupole couplings of various elements lay typically 10% from the measured ones, and within 25% four times in five, though small ones can be far off."}, "notes": ["The gradients are for atoms at rest. Vzz is the tensor's principal value of largest size. A coupling is the size of eQVzz/h, for the isotope's tabulated quadrupole moment Q (Stone, IAEA, INDC(NDS)-0833, 2021). A site's number counts its element's sites in the structure's order.", "In our tests on five metals of lanthanides with 4f in the core, each relaxed in both codes, our DFT code's and VASP's gradients at atoms other than the lanthanide and Pt differed by up to a quarter, and small ones and their asymmetries by more.", "Any hyperfine field from the 4f moments of Nd is left out.", "The remaining notes are on the crystal's structure and ground state.", "Nd is calculated as trivalent, with its 4f electrons held in the core, so their moment and levels are left out. Its PAW file is pslibrary's, regenerated with an added f projector that was set by agreement with VASP."], "values": {"sites": {"Nd": {"Vzz_1e21_V_per_m2": null}, "B1": {"Vzz_1e21_V_per_m2": -0.79, "asymmetry": 0.0, "Vzz_axis": "along c (towards a neighbouring B)", "isotope": "11B", "quadrupole_coupling_size_MHz": 0.774, "highest_NQR_line_MHz": 0.387}, "B2": {"Vzz_1e21_V_per_m2": 1.24, "asymmetry": 0.06, "Vzz_axis": "along c", "isotope": "11B", "quadrupole_coupling_size_MHz": 1.22, "highest_NQR_line_MHz": 0.609}, "B3": {"Vzz_1e21_V_per_m2": -0.87, "asymmetry": 0.5, "Vzz_axis": "at right angles to c (towards a neighbouring B)", "isotope": "11B", "quadrupole_coupling_size_MHz": 0.859, "highest_NQR_line_MHz": 0.447}}}, "structure": {"cell": {"a": 7.239, "c": 4.12}, "sites": [["Nd", "4g", 0.1824, 0.6824, 0], ["B", "4e", 0, 0, 0.2051], ["B", "4h", 0.4117, 0.9117, 0.5], ["B", "8j", 0.0388, 0.1737, 0.5]], "relaxed_in": "r²SCAN", "starting_structure": "a measured one from the Crystallography Open Database"}, "ground_state": {"method": "r²SCAN", "program": "our DFT code", "energy_above_hull_meV_per_atom": 0, "magnetic_order_without_4f_moments": "none"}, "notes_on_the_results": {"notes": ["In 10²¹ V/m², Vzz comes out as +5.69 (asymmetry 0.61) at Nd. That isn't given as a value, since the 4f electrons are frozen as a round shell, which leaves out their own gradient.", "By Löwdin's projections, B1's p orbital along the axis of Vzz holds 0.89 electrons, and the two across it 0.80 each on average; B2's p orbital along the axis of Vzz holds 0.80 electrons, and the two across it 0.89 each on average; B3's p orbital along the axis of Vzz holds 0.89 electrons, and the two across it 0.78 each on average. These counts move charge from anions to cations, so they compare only between sites with like neighbours, and to about 0.03 electron. In our tests an imbalance of under 0.2 electron followed the gradient poorly."]}, "run_times": {"this_property": ["Our DFT code, r²SCAN single point with electric field gradients, 2 runs (20 atoms): 6 s (400 k-points) and 12 s (882 k-points) on 16 vCPUs (AMD EPYC).", "Our DFT code, r²SCAN single point (20 atoms, 400 k-points): 6 s on 16 vCPUs (AMD EPYC).", "Together these used 6.4 vCPU-minutes."]}}